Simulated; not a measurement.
{"formula": "Bi2In2Se5", "space_group": "P-3m1", "property": "orbital make-up of the electronic states", "method": {"name": "r²SCAN+rVV10, with Löwdin's projections of the states", "program": "our DFT code", "known_error": "In our tests on 61 crystals, our DFT code and VASP agreed within 0.05 eV on a centre and 1 point on a share nine times in ten, but another choice of orbitals often changes a share by 10 to 60% of itself, and typically moves a centre by 0.1 eV, or by 0.3 for an early metal's d and 0.7 for a metal's p."}, "notes": ["Our DFT code projects the states on free atoms' orbitals, made orthogonal by Löwdin's method, and our own script averages over energy, so counts and shares are approximate.", "A shell's centre is the mean energy of the middle 80% of its filled states, over all its element's atoms, and its marks are the means around their 10% and 90% points. Its count includes its share of the bonds, so a formally empty shell has one too.", "Energies are from the Fermi level, and states are counted down to −17 eV. A shell may have gaps between its marks, so its centre is a mean and needn't be a level. Weight in a distant band can pull a mark far out, and the centre too.", "Densities of states are of both spins, and are converged to about 5%, except beside narrow peaks and in dips. Those at the Fermi level are averaged over about 0.1 eV, so beside a steep edge they take in its tail.", "The rest of the states lies in shells that aren't named, such as most elements' outer s, or in no orbital, as between the atoms.", "These states are calculated without spin–orbit coupling, which would split Bi 6p, In 5p and Se 4p."], "structure": {"cell": {"a": 4.157, "c": 16.326}, "sites": [["Bi", "2c", 0, 0, 0.322], ["In", "2d", "1/3", "2/3", 0.1005], ["Se", "1a", 0, 0, 0], ["Se", "2d", "1/3", "2/3", 0.4157], ["Se", "2d", "1/3", "2/3", 0.799]], "relaxed_in": "r²SCAN+rVV10", "starting_structure": "a calculated one from the Alexandria database"}, "values": {"filled_shells": {"Bi 6s": {"electrons_per_atom": 2.0, "centre_eV": -11.31, "lower_mark_eV": -14.6, "upper_mark_eV": -5.0}, "Bi 6p": {"electrons_per_atom": 2.4, "centre_eV": null, "lower_mark_eV": null, "upper_mark_eV": -2.5}, "In 5s": {"electrons_per_atom": 1.4, "centre_eV": -4.77, "lower_mark_eV": -8.7, "upper_mark_eV": -0.4}, "In 5p": {"electrons_per_atom": 1.4, "centre_eV": null, "lower_mark_eV": null, "upper_mark_eV": -2.1}, "Se 4p": {"electrons_per_atom": 4.5, "centre_eV": -3.53, "lower_mark_eV": -6.2, "upper_mark_eV": -1.8}}, "states_at_the_fermi_level_per_eV_per_atom": 0.16, "mean_states_per_eV_per_atom_in_ranges_from_the_fermi_level": {"−1.5 to 0 eV": 0.17, "−0.3 to 0 eV": 0.2, "0 to 0.3 eV": 0.26, "0 to 1.5 eV": 0.33}, "shares_at_the_fermi_level_percent": {"Se 4p": 39, "In 5s": 33, "Bi 6p": 15, "In 5p": 7, "the rest": 7}, "states_at_the_fermi_level_per_eV_per_atom_of_its_element": {"Bi 6s": 0.003, "Bi 6p": 0.11, "In 5s": 0.24, "In 5p": 0.048, "Se 4p": 0.11}}, "ground_state": {"method": "r²SCAN+rVV10", "program": "our DFT code", "energy_above_hull_meV_per_atom": 59, "magnetic_order": "none"}, "notes_on_the_results": {"notes": ["Part of Bi 6p lies far down, among the s bands, which pull its lower mark down to −11.4 eV, and can pull its centre too, which comes out at −4.73 eV, so neither is given as a value.", "Part of In 5p lies far down, among the s bands, which pull its lower mark down to −14.2 eV, and can pull its centre too, which comes out at −6.23 eV, so neither is given as a value.", "Within 1.5 eV of the Fermi level the density of states, per eV and atom and averaged over about 0.1 eV, is highest (0.68) at the upper end of that range. Within 1.5 eV of the Fermi level it is lowest (0.080) at +0.70 eV.", "The remaining notes are on the crystal's structure and ground state.", "Spin–orbit coupling takes the ground state's density of states at the Fermi level from 0.16 to 0.22 per eV per atom."]}, "run_times": {"this_property": ["Our DFT code, r²SCAN+rVV10 single point with density of states (9 atoms, 300 k-points, 1,296-point k-mesh for the density of states): 21 s on 16 vCPUs (AMD EPYC)."]}}